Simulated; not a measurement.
{"formula": "AgZnPO4", "space_group": "P2_1", "property": "point defect", "of": {"defect": "Zn vacancy", "site": ["Zn", "2a", 0.4785, 0.6879, 0.171]}, "method": {"name": "r²SCAN supercell at one k-point, searched from several starting structures in PBEsol, corrected for its size, and set against HSE06's band edges", "program": "VASP 6.6.1, with our DFT code for the band edges and the permittivity, and pydefect 0.10.1 for the correction", "known_error": "This sort of defect wasn't checked systematically, but donors' levels deeper than 0.1 eV were 0.4 eV from measured ones on average, and anion vacancies' 0.6 eV, and localised holes were up to 0.8 eV too deep; formation energies were 0.5 eV off for Schottky and Frenkel pairs, nearly all in halides, and a like calculation of neutral oxygen vacancies was 0.8 eV off."}, "notes": ["The remaining notes are on the crystal's structure and ground state.", "r²SCAN puts Cu's and Ag's filled d levels too high, so such a compound's gap is typically 0.8 to 1.5 eV too narrow, and can close."], "caution": "Some of these results are doubtful; see the notes after them.", "structure": {"cell": {"a": 5.009, "b": 8.322, "c": 8.889, "beta": 90.42}, "sites": [["Ag", "2a", 0.0392, 0, -0.0018], ["Ag", "2a", 0.459, 0.0055, 0.5073], ["Zn", "2a", 0.0555, 0.6927, 0.6689], ["Zn", "2a", 0.4785, 0.6879, 0.171], ["P", "2a", 0.0211, 0.3098, 0.6652], ["P", "2a", 0.4368, 0.2979, 0.1655], ["O", "2a", 0.1574, 0.7789, 0.474], ["O", "2a", 0.1641, 0.8195, 0.1967], ["O", "2a", 0.1734, 0.4703, 0.6519], ["O", "2a", 0.2301, 0.1745, 0.6821], ["O", "2a", 0.2565, 0.798, 0.8266], ["O", "2a", 0.3243, 0.2101, 0.3039], ["O", "2a", 0.3289, 0.4717, 0.163], ["O", "2a", 0.3403, 0.2139, 0.0199]], "relaxed_in": "r²SCAN", "starting_structure": "a calculated one from the Alexandria database"}, "values": {"host_band_gap_eV": 3.89, "stable_charges": [0, -1, -2], "further_charges_may_be_stable": true, "transition_levels": [{"charges": "0/-1", "above_valence_band_eV": null, "below_conduction_band_eV": null}, {"charges": "-1/-2", "above_valence_band_eV": 2.45, "below_conduction_band_eV": 1.44, "kind": "hole localised at the defect"}], "formation_energy_with_fermi_level_at_valence_band_top_eV": {"0": null, "-1": 3.12, "-2": 5.57}, "formation_energy_with_fermi_level_in_mid_gap_eV": 1.17, "growth_for_these_energies": {"chemical_potentials_from_elements_at_0_K_eV": {"Zn": -2.66}, "in_equilibrium_with": ["elemental Ag", "solid Ag₃PO₄ (structure by analogy)", "solid Zn₃(PO₄)₂ from the Materials Project", "solid Zn₂P₂O₇ from the Materials Project"]}, "unpaired_electrons": {"-1": 1, "-2": 0}, "capture_of_a_carrier": {"charge_before": -1, "captures": "electron", "zero_phonon_line_eV": 1.44, "relaxation_energy_eV": 1.31, "mean_phonon_energy_meV": 57, "huang_rhys_factor": null, "classical_barrier_to_nonradiative_capture_eV": 0.0, "emission_peak_if_radiative_eV": null, "emission_width_at_300_K_eV": null}}, "ground_state": {"method": "r²SCAN", "program": "our DFT code", "energy_above_hull_meV_per_atom": 9, "magnetic_order": "none"}, "notes_on_the_results": {"notes": ["Charges from +2 to −2 were calculated, in a supercell of 56 atoms whose images lie 9.7 Å apart. There, at one mean-value k-point, away from Γ, VASP relaxed 36 defect structures with PBEsol, and then, with r²SCAN, the best at each charge that the defect held. A relaxation stops, often at its first step in the second functional, once it is predicted to gain under 4 meV more in the first or 8 meV in the second, and that gain is counted. One that runs out of steps may have up to 50 meV left. The size correction (after Kumagai and Oba) uses a static permittivity of 8.0 to 8.6 by axis. Of two sites it is on the one that is lowest at a charge of −2, by 0.19 eV in PBEsol. Its other charges were started only there, and on another site its levels may differ.", "Aligned by the mean electrostatic potential, HSE06's valence-band top lies 0.95 eV below r²SCAN's, and its conduction-band bottom 0.48 eV above r²SCAN's, whose gap is 2.46 eV with the supercell's settings. Unless it is said below, a deep level stays put while those edges move, so its depth changes by that edge's shift.", "The level (0/−1) isn't given: a further hole may well be held like the one before it, but this method can't show how deeply. At the level (−1/−2) the hole is localised on a single Ag (one with 4 O neighbours). Its energy is taken from the orbital that it empties, in the distorted cell with that orbital filled, since r²SCAN would spread it out, and moves with the valence-band top from r²SCAN to HSE06. It isn't known whether the defect can turn positive.", "At a charge of −2, its 4 nearest O (at first 1.95 Å away) move by 0.1 to 0.4 Å outwards. At a charge of −1 the defect has the localised hole. 70% of its orbital is on one Ag, with 16% in all on two O nearby. The Ag's 4 bonds to O, of 2.24 to 2.52 Å, shorten by between 0.01 and 0.29 Å. The Ag moves 0.29 Å relative to those neighbours. Farther out, two O at 2.75 to 4.46 Å move most, by 0.42 to 0.56 Å inwards.", "By these energies the crystal can't form from O₂ at 1000 K and 1 bar (−1.10 eV for O), so the growth that needs the least of that gas is taken, whether or not it is the best.", "At a charge of −1 the defect can capture an electron from the conduction-band bottom, which frees 1.44 eV. The atoms then move, by 8.2 amu^½ Å in mass-weighted distance, and give 1.31 eV to phonons, so the emission peaks at 0.13 eV. Of that relaxation, 0.43 eV is the correction for the cell's size, mostly for the ions' polarisation beyond it. The motion and its forces are only those within the cell. By the forces that set off that motion, the phonons' mean energy is 57 meV, and so the Huang–Rhys factor is 23. That makes the band 0.64 eV wide at half its height in the cold, and 0.72 eV at 300 K. The two states' parabolas cross 0.00 eV up, which is the classical barrier to capture without light. Any error in HSE06's gap passes into these energies. Stiff modes rule the phonons' mean energy, and far softer ones the atoms' motion, so that Huang–Rhys factor can't be trusted. By these energies so much of what the capture frees goes to phonons that it would hardly give light, so its peak and width are only for information. In our tests in GaN, this method's emission peaks were 0.15 to 0.9 eV too low.", "At a charge of +2, +1 and 0 at least one starting structure didn't settle, or rearranged the whole cell, and is left out. At a charge of 0 or above, the vacancy's holes can bond the anions around it in many ways. So further starting structures brought those anions together, or moved one towards the empty site. The most promising new structures, if any, were also relaxed in r²SCAN, and count where it finds them clearly lower. A still lower one isn't ruled out.", "These further numbers aren't settled. A state at a charge of 0 isn't counted, since this method can't put a further, loosely held hole on the same footing as the trapped first one. If it is counted, then by r²SCAN's own states, at +2, +1, 0, −1 and −2, without the trapped one, (0/−1) lies 1.36 eV above the valence-band top.", "By this method a hole also traps itself in the perfect crystal, by 1.08 eV, so no more than the rest of its depth binds it to the defect.", "These numbers aren't settled, and are only for information. With the Fermi level at the valence-band top, the formation energy came out at 2.87 eV or less at a charge of 0. A bound isn't a run's energy, but that of the next charge with a weakly bound carrier added.", "With the Fermi level at the valence-band top, the formation energy is 4.16 eV at a charge of +1. By these runs that charge is never stable, and in a larger cell the defect may not keep it.", "With the Fermi level less than 1.11 eV below the conduction-band bottom its energy is below zero, so it would form until it had pushed the Fermi level back.", "HSE06 often makes so wide a gap too narrow, by a few tenths of an eV or, in the widest, by over 2 eV, so levels may lie further from one edge or both than is given, and one just inside the true gap may be missed. The edges' error also passes into the formation energies of charged states, and of those with a shallow or localised carrier.", "The remaining notes are on the crystal's structure and ground state.", "The crystal lies 9 meV per atom above another structure of this formula, a measured one (COD 2228075) in space group P2_1/c."]}, "run_times": {"this_property": ["Our DFT code, r²SCAN single point (28 atoms, 24 k-points): 37 s on 4 vCPUs (Intel Xeon).", "Our DFT code, HSE06 single point with band energies (28 atoms, 45 k-points, bands at 4 k-points): 10 min on 16 vCPUs (Intel Xeon).", "Our DFT code, r²SCAN single point with band energies (28 atoms, 54 k-points, bands at 4 k-points): 16 s on 16 vCPUs (Intel Xeon).", "Our DFT code, r²SCAN DFPT Γ-point phonons, permittivity and Born charges with their ground state (28 atoms, 54 k-points, further k-points of its own for the field's response): 5.4 min on 16 vCPUs (Intel Xeon).", "pydefect, finite-size charge corrections, 37 runs: 2 to 4 s each on 4 vCPUs, summing to 85 s.", "Its runs, timed or not, include those on the perfect crystal, and any on an element, but not those behind its hull of competing phases."]}}